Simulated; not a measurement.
{"formula": "CaPb(CO3)2", "space_group": "R-3", "property": "refractive index and optical absorption", "method": {"name": "r²SCAN by independent particles, moved to HSE06's gap, without excitons, local fields, phonons or spin–orbit coupling", "program": "dft", "known_error": "In our tests on 54 crystals with direct gaps over 1.2 eV, it missed the refractive index measured below the gap by 3% on average, while Abbe numbers were about a quarter too high, and absorption near the edge was often only half the measured."}, "notes": ["Local fields, which are strong in a molecule or a molecular ion, would lower the index most along its bonds, and can halve the birefringence, though they hardly changed a carbonate's. If p, d or f levels of Pb form a band edge, spin–orbit coupling mixes them, which can brighten a weak or forbidden transition, though not one that parity forbids.", "The onsets share the error of HSE06's gap. In our tests on 56 compounds of Tl, Pb or Bi, HSE06 without spin–orbit coupling missed the measured gap by 0.5 eV on average, and was usually too wide.", "Coordinates of k are in the reciprocal axes of the conventional cell.", "The remaining notes are on the crystal's structure and ground state.", "The gap in r²SCAN is typically 20 to 30% too narrow, by our tests.", "With spin–orbit coupling a gap in r²SCAN is usually too narrow, so it needn't be nearer the real one than the gap without."], "caution": "Some of these results are doubtful; see the notes after them.", "values": {"refractive_index_at_long_wavelengths": 1.78, "electronic_permittivity": 3.18, "refractive_index_at_589_nm": 1.81, "refractive_index_at_589_nm_by_polarisation": {"across c": 1.87, "along c": 1.68}, "birefringence_at_long_wavelengths": 0.179, "birefringence_at_589_nm": 0.192, "abbe_number": 37, "onset_of_direct_absorption_at_1_per_μm_eV": 5.79, "onset_above_band_gap_eV": 0.18, "onset_of_direct_absorption_at_10_per_μm_eV": 5.85, "direct_absorption_at_589_nm_per_μm": 0, "efficiency_of_an_ideal_solar_cell_0.5_μm_thick_by_direct_absorption_percent": 0.0}, "structure": {"cell": {"a": 5.15, "c": 17.542}, "sites": [["Ca", "3a", 0, 0, 0], ["Pb", "3b", 0, 0, 0.5], ["C", "6c", 0, 0, 0.2531], ["O", "18f", 0.0371, 0.2663, 0.7473]], "relaxed_in": "r²SCAN", "starting_structure": "a calculated one, made by putting other elements into a structure from the Materials Project or the Crystallography Open Database and relaxing it with the learned potential PET-OMat"}, "ground_state": {"method": "r²SCAN", "program": "dft", "energy_above_hull_meV_per_atom": 10, "magnetic_order": "none"}, "notes_on_the_results": {"notes": ["Every transition is moved up by 0.99 eV, which makes the least direct gap 5.79 eV, as in HSE06. The band gap in HSE06 is 5.62 eV, and without phonons nothing is absorbed between the two.", "The transition across r²SCAN's least direct gap, at the zone-boundary point k = (0.5, 0, 0.5), is weak: its Kane energy 2|p|²/m is 0.50 eV, as a mean over polarisations (0.71 across c and 0.08 along c). The first transition at that point whose mean Kane energy is 1 eV or more lies 0.58 eV higher. But absorption is strong just above that gap, so the transition across the least direct gap doesn't describe the edge.", "The polarisations' onsets lie close together: their spread, from where one reaches 1 per μm to where all do, is 0.04 eV.", "Up to 13 eV, the mean ε₂, smoothed by 0.1 eV, has 6 peaks, of which the lowest in energy and the most prominent are 2.6 at 6.0 eV, 3.7 at 7.4 eV, 5.4 at 8.6 eV and 2.1 at 10.8 eV.", "Spin–orbit coupling, which is left out, narrows the least direct gap by 0.59 eV, and may move the onsets by as much."]}, "run_times": {"this_property": ["HSE06 single point with band energies (10 atoms, 50 k-points, bands at 4 k-points): 8 s on 16 vCPUs (AMD EPYC).", "r²SCAN single point with independent-particle optics (10 atoms, 196 k-points, 69 bands, k·p interpolation between the k-points): 31 s on 4 vCPUs (Intel Xeon).", "r²SCAN single point with independent-particle optics (10 atoms, 196 k-points, 1 k-point for the optics, 25 empty bands): 8 s on 4 vCPUs (Intel Xeon).", "Together these used 4.7 vCPU-minutes."]}}